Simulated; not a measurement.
{"formula": "Fe4Pd5Pt4", "space_group": "I4/m", "property": "orbital make-up of the electronic states", "method": {"name": "r²SCAN, with Löwdin's projections of the states", "program": "our DFT code", "known_error": "In our tests on 61 crystals, our DFT code and VASP agreed within 0.05 eV on a centre and 1 point on a share nine times in ten, but another choice of orbitals often changes a share by 10 to 60% of itself, and typically moves a centre by 0.1 eV, or by 0.3 for an early metal's d and 0.7 for a metal's p."}, "notes": ["Our DFT code projects the states on free atoms' orbitals, made orthogonal by Löwdin's method, and our own script averages over energy, so counts and shares are approximate.", "A shell's centre is the mean energy of the middle 80% of its filled states, over all its element's atoms, and its marks are the means around their 10% and 90% points. Its count includes its share of the bonds, so a formally empty shell has one too.", "Energies are from the Fermi level, and states are counted down to −12 eV. A shell may have gaps between its marks, so its centre is a mean and needn't be a level. Weight in a distant band can pull a mark far out, and the centre too.", "Densities of states are of both spins, and are converged to about 5%, except beside narrow peaks and in dips. Those at the Fermi level are averaged over about 0.1 eV, so beside a steep edge they take in its tail.", "The rest of the states lies in shells that aren't named, such as most elements' outer s, or in no orbital, as between the atoms. Most metals' empty p shells aren't projected on, so their neighbours' counts and shares take in part of that weight.", "These states are calculated without spin–orbit coupling, which would split Pt 5d.", "The remaining notes are on the crystal's structure and ground state.", "r²SCAN puts the magnetic metals Cr, Fe and Co too low in energy beside many of their compounds, so one that has been made can seem unstable, most of all where that element is among its competing phases.", "r²SCAN can give a metal moments that are too large, or that the real one lacks, and can choose the wrong order."], "values": {"filled_shells": {"Fe 3d": {"electrons_per_atom": 6.4, "centre_eV": -3.97, "lower_mark_eV": -5.8, "upper_mark_eV": -1.3}, "Pd 4d": {"electrons_per_atom": 9.3, "centre_eV": -3.24, "lower_mark_eV": -5.5, "upper_mark_eV": -1.2}, "Pt 5d": {"electrons_per_atom": 9.1, "centre_eV": -3.4, "lower_mark_eV": -5.8, "upper_mark_eV": -1.1}}, "states_at_the_fermi_level_per_eV_per_atom": 0.52, "mean_states_per_eV_per_atom_in_ranges_from_the_fermi_level": {"−1.5 to 0 eV": 0.9, "−0.3 to 0 eV": 0.46, "0 to 0.3 eV": 0.52, "0 to 1.5 eV": 0.93}, "shares_at_the_fermi_level_percent": {"Fe 3d": 40, "Pd 4d": 22, "Pt 5d": 19, "the rest": 19}, "states_at_the_fermi_level_per_eV_per_atom_of_its_element": {"Fe 3d": 0.68, "Pd 4d": 0.3, "Pt 5d": 0.32}}, "structure": {"cell": {"a": 9.707, "c": 3.974}, "sites": [["Fe", "8h", 0.1391, 0.2341, 0], ["Pd", "2a", 0, 0, 0], ["Pd", "8h", 0.3108, 0.4418, 0], ["Pt", "8h", 0.0912, 0.6209, 0]], "relaxed_in": "r²SCAN", "starting_structure": "a calculated one from the Alexandria database"}, "ground_state": {"method": "r²SCAN", "program": "our DFT code", "energy_above_hull_meV_per_atom": 14, "magnetic_order": "ferromagnetic"}, "notes_on_the_results": {"notes": ["Within 1.5 eV of the Fermi level the density of states, per eV and atom and averaged over about 0.1 eV, is highest (1.45) at the lower end of that range. Within 1.5 eV of the Fermi level it is lowest (0.43) at −0.15 eV."]}, "run_times": {"this_property": ["Our DFT code, r²SCAN single point with density of states (13 atoms, 10×10×10 k-mesh, 18×18×18 k-mesh for the density of states, spin-polarised): 3.9 min on 16 vCPUs (Intel Xeon)."]}}